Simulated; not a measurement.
{"formula": "GdB12", "space_group": "Fm-3m", "property": "optical response and colour of a metal", "method": {"name": "r²SCAN", "program": "dft", "known_error": "In our tests on 21 metals, its reflectance near 633 nm missed the measured one by 4 percentage points in the median, but by 19 to 28 in copper, TiN and AuAl₂, and in an earlier test by 38 in VN."}, "notes": ["The spectrum is that of independent particles, without local fields or spin–orbit coupling. The free electrons' damping isn't calculated, but taken as 0.1 eV. The transitions between bands are smeared by 0.1 eV, and their lifetimes, which would smooth peaks and dips, are left out.", "A reflectance is a flat surface's at normal incidence, and the colour is that of its mirror reflection in daylight. They and ε are means over polarisations. The film is free-standing and has that mean ε, and the sunlight is AM1.5G. The sphere is far smaller than the wavelength, and a value for a range is a mean over photon energy.", "The lowest plasmon is taken as the first energy at which ε₁ rises through zero with an ε₂ under 2, or under 5 if that zero is sharp. The strongest peak of energy loss can lie far higher.", "The remaining notes are on the crystal's structure and ground state.", "r²SCAN can choose the wrong magnetic order in a metal."], "caution": "Some of these results are doubtful; see the notes after them.", "values": {"unscreened_plasma_energy_of_free_electrons_eV": 4.67, "polarisation_of_plasmon_and_onset": "in the direction in which the crystal conducts best", "lowest_plasmon_eV": 1.49, "interband_onset_eV": null, "width_of_clear_window_above_plasmon_eV": 0.0, "reflectance_percent": {"450 nm": 41, "550 nm": 33, "633 nm": 30, "650 nm": 29}, "permittivity_at_633_nm": {"ε1": 8.1, "ε2": 6.3}, "interband_ε2": {"0.5 eV": 43, "0.75 eV": 16, "1 eV": 7.8, "1.25 eV": 3.6, "1.5 eV": 2.1, "2 eV": 6.3, "3 eV": 12, "5 eV": 6.6}, "colour_CIELAB": {"L*": 65, "a*": -1, "b*": -9, "C*": 9}, "sunlight_absorbed_by_an_opaque_piece_percent": 53, "daylight_through_a_10_nm_film_percent": 44, "width_of_hyperbolic_range_eV": null, "absorption_of_a_small_sphere_in_water_um2_per_um3": {"400 to 700 nm": 11, "700 to 1350 nm": 15}, "mean_interband_ε2_from_800_to_2500_nm": 11}, "structure": {"cell": {"a": 7.509}, "sites": [["Gd", "4a", 0, 0, 0], ["B", "48i", 0.5, 0.1688, 0.1688]], "relaxed_in": "r²SCAN", "starting_structure": "a calculated one from the Materials Project"}, "ground_state": {"method": "r²SCAN", "program": "dft", "energy_above_hull_meV_per_atom": 14, "magnetic_order": "antiferromagnetic"}, "notes_on_the_results": {"notes": ["The free electrons' plasma energy is 4.67 eV (4.9 at 38° from c, 4.9 at 38° from b and 4.1 at 55° from b). The plasmon is given for light polarised in the direction in which the crystal conducts best. With the transitions between bands, the lowest plasmon lies at 1.49 eV, where that polarisation's ε₁ rises through zero and ε₂, with the free electrons' part, is 2.6. With such a loss a zero counts only if its width is under a fifth of its energy, and this one's width is 0.17 eV, which depends on the assumed damping.", "Up to 8 eV, the mean ε₂ of the transitions between bands has local peaks of 13 at 2.7 eV and 9.0 at 6.9 eV. For light polarised in the direction in which the crystal conducts best, the ε₂ of the transitions between bands is already over 1 at 0.3 eV, the lowest energy that is looked at, so no onset is given. It is over 1 at the plasmon, so no clear window, in which it would stay under 1, opens there.", "At 633 nm, depending on the polarisation, the reflectance runs from 29 to 33%, a contrast of 4 points.", "Between 0.5 and 5 eV, a small sphere of it in water absorbs with its most prominent peak at 1.39 eV, where its cross-section for each volume is 44 μm² per μm³ and ε is −3.0 + 3.0i. The sphere's plasmon needs ε₁ near −3.5 and a small ε₂.", "These are the figures of the magnetic order that is given, and can change much with that order. The plasma energy and colour can be far off if the moments are false. Its magnetic order, with its orbitals, has less symmetry than the structure, and so adds to any difference between polarisations. Domains, or warmth, would average that part out. r²SCAN misplaces the f levels of Gd, so the transitions from or to them are unreliable.", "The order of its spins splits polarisations that the structure makes alike, so its contrast between polarisations and any hyperbolic range may owe something to that order, and aren't given as values."]}, "run_times": {"this_property": ["r²SCAN single point with independent-particle optics (26 atoms, 500 k-points, 101 empty bands, spin-polarised): 20 min on 16 vCPUs (AMD EPYC)."]}}